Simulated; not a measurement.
{"formula": "BaCoGa2", "space_group": "Cmcm", "property": "Bader charges", "method": {"name": "r²SCAN, with Bader's analysis of the density", "program": "our DFT code", "known_error": "In our tests on over 100 crystals, our DFT code's and VASP's mean charges of an element differed by 0.01 e in the median, and by about 0.3 e at most, in perchlorates, where our DFT code's match a calculation with all the electrons."}, "notes": ["A Bader charge is not an oxidation state: in a salt it's usually smaller, and in an alloy it also counts how the atoms share the space.", "Our own script averages the atoms' charges, and gives any maximum of the density on a bond between two like atoms of a non-metal or metalloid to those atoms.", "Electrons between the atoms, as in an electride, count as an atom's unless the density has a maximum there.", "The remaining notes are on the crystal's structure and ground state.", "r²SCAN puts the magnetic metals Cr, Fe and Co too low in energy beside many of their compounds, so one that has been made can seem unstable, most of all where that element is among its competing phases."], "caution": "The crystal's structure or ground state is in some doubt; see the notes after the results.", "values": {"mean_charges_e": {"Ba": 1.17, "Co": -0.4, "Ga": -0.39}, "mean_basin_volumes_Å3": {"Ba": 28.4, "Co": 17.0, "Ga": 22.7}}, "structure": {"cell": {"a": 4.071, "b": 12.274, "c": 7.264}, "sites": [["Ba", "4c", 0, 0.0441, 0.25], ["Co", "4c", 0, 0.7659, 0.25], ["Ga", "8f", 0, 0.3144, 0.0649]], "relaxed_in": "r²SCAN", "starting_structure": "a calculated one from the Alexandria database"}, "ground_state": {"method": "r²SCAN", "program": "our DFT code", "energy_above_hull_meV_per_atom": 159, "magnetic_order": "antiferromagnetic"}, "notes_on_the_results": {"notes": ["The remaining notes are on the crystal's structure and ground state.", "Only some starts reach its moments, and DFT often gives such a metal moments that the real one lacks, so this one's may not be real."]}, "run_times": {"this_property": ["Our DFT code, r²SCAN single point with Bader charges (8 atoms, 480 k-points, spin-polarised): 2.7 min on 16 vCPUs (AMD EPYC)."]}}